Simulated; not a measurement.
{"defect": "interstitial H", "place": "0.7 Å into the amorphous SiO₂ from interface 2, the first interface of SiO₂ with Hf₀.₅Zr₀.₅O₂", "stack": "Hf₀.₅Zr₀.₅O₂/SiO₂ on Si(001)", "series": ["interstitial H in a stack of Hf₀.₅Zr₀.₅O₂/SiO₂ on Si(001), by its depth at interface 2, the first interface of SiO₂ with Hf₀.₅Zr₀.₅O₂"], "model": "The clean cell has 289 atoms and is 10.9 × 10.9 Å in the plane. It repeats 16 Å of Si, 6 Å of amorphous SiO₂, 10 Å of amorphous Hf₀.₅Zr₀.₅O₂ and 6 Å of amorphous SiO₂, with no vacuum. The cell is a periodic stack of 16 Å of Si(001), at its own r²SCAN lattice in the plane, and 10 Å of amorphous Hf₀.₅Zr₀.₅O₂, of about 7.5 g/cm³, with 6 Å of amorphous SiO₂ between them on each side. The channel's two faces have 24 Si–O and 4 Si–H bonds, and 2 Si–Si between their own atoms. The film has just enough oxygen to close every shell. The learned potentials NEP89 and PET-MAD melted the film and cooled it over about 160 ps, with restraints that kept the faces' chosen bonds, the layers and a small dipole, and kept it from crystallising. It was chosen from several such quenches for a clean gap and a weak field in the channel, in r²SCAN, as HfO₂/SiO₂ on Si(001), whose elements were then changed. r²SCAN made and undid 12 defects in it, to let it settle, and relaxed its atoms and its period. A real interface has many local structures, and this is only one model.", "method": "Plane-wave PAW DFT in our DFT code, with waves that fade out about a cutoff of 510 eV and end at 561, the one k-point (¼, ¼, ¼) and 0.01 eV of Gaussian smearing. The meta-GGA r²SCAN and the screened hybrid HSE06 each relaxed all the atoms, at a fixed lattice. The learned potential PET-MAD, which knows no charge, relaxed 82 starts near this site and proposed 27 forms. Rough neutral single points, and then the relaxed states' orbitals, suggested which charges could be stable with the Fermi level between about -1.6 and 2.7 eV on HSE06's scale below. No charge past ±4 was tried, nor past ±2 in a cell that differs from the clean one only by an O atom or an added H. r²SCAN relaxed the likeliest forms, and some that were built by rule, with the charge +1, 0 or −1. In each charge that it held, it also relaxed any new form among the lowest two that another learned potential found from those forms and 32 or more distortions. That search had two rounds, whose starts and forms are counted together, repeats included. The second had more and other distortions, and handed up to twice as many forms to r²SCAN. HSE06 relaxed the lowest of them and further starts, with the charge +1, 0 or −1. Each charge's lowest state was then solved again, in every functional, with a free spin and a search for lower electronic states. A charge counts only if it stays at the defect. Its periodic images are removed by this study's own solution of Komsa and Pasquarello's model, with a Gaussian charge and a fitted dipole between layers of calculated permittivity, lined up at the far atoms. As a check, HSE06 relaxed each state again in a cell of twice the area, without that search. A layer's band edges are calculated apart, in the same functional on a k-mesh, and lined up by the potential at its inner atoms. They are the bulk material's, and lack a thin layer's confinement, though a monolayer's are those of the lone sheet. A crystal's have r²SCAN's shift from spin–orbit coupling, which nothing else has, and a glass's lie in the tails of its bands. No energy has vibrations or temperature.", "known_errors": "Against 10 measured levels of dangling bonds at Si and SiC under SiO₂, HSE06 was 0.58 eV off on average (28% of the gap). That failed our check, as it did no better between like cases than predicting no change. On Si its +1/0 levels were on average 0.31 eV too low (28%), and its 0/−1 levels 0.13 eV too high (12%). On SiC those of a C adatom over a second-layer C, which may not be the measured centre, were 2.01 eV too high (62%). Against 46 measured levels of main-group defects in bulk crystals, placed in the middle of such stacks' channels, HSE06 gave a value for 43, and was 0.13 eV off on average (7% of the gap). That missed our marks, but beat predicting no change between like cases. Against 24 measured levels of transition metals placed likewise, HSE06 was 0.18 eV off on average (13% of the gap). That passed our check. Against 9 measured levels in insulators, which are less surely assigned, HSE06 gave a value for 7, and was 0.54 eV off on average (8% of the insulator's calculated gap), mostly too low. That missed our marks, but beat predicting no change between like cases. Against 36 measured valence offsets at insulators, HSE06 was 0.73 eV off on average (36% of their size), mostly too low. That missed our marks, but beat predicting no change between like cases. HSE06's isotropic hyperfine couplings were a median of 22% from 9 measured ones. That missed our marks, but beat predicting no change between like cases. This stack's HSE06 barrier for holes from Si into amorphous SiO₂, as a mean over its interfaces, is 0.60 eV (13%) under the median of 4 laboratories' measurements. This stack's HSE06 barrier for electrons from the valence edge of Si into amorphous SiO₂, as a mean over its interfaces, is 0.63 eV (15%) under the median of 2 laboratories' measurements. A 4×4 k-mesh moved r²SCAN's formation energies of seven defects by up to 0.03 eV (about 1%) in a stack on Si that is 12 Å wide, and a Si vacancy's by 0.18 eV (about 5%) in one of 11 Å. The search for forms had one round unless the method says two, and it can miss a lower one, above all in a glass. After one round, a harder search put some charge over 0.1 eV lower in r²SCAN in 18 of 70 random defects, by 0.55 eV on average (19% of those formation energies) and up to 1.3. After two, a third round did so in 8 of 50 others, by 0.47 eV on average (23% of those formation energies) and up to 1.0. A state with fewer than two unpaired electrons had our DFT code's light search for lower electronic states, and its standard one lowered none of 180 such states. In 139 defects, VASP's r²SCAN levels on the same structures differed by 0.02 eV on average (0.8% of the first layer's HSE06 gap).", "notes": ["In HSE06's charge 0 the H is no atom or hydride, but still a proton on an anion, and each electron beyond charge +1 lies on the stack's own atoms beside it.", "The defect may have further levels in its own layer's wider gap, since a charge whose orbital lies in the bands of Si can't be kept on it here.", "In charge −1 it lies 2.8 Å into the amorphous SiO₂ from interface 2, the first interface of SiO₂ with Hf₀.₅Zr₀.₅O₂.", "At a level outside the gap of Si, one of the two charges would in time give its carrier to those bands. It stays at the defect here, since this thin cell's gap is wider or its own atoms hold it."], "conventions": "Edges, levels and orbitals count from each functional's own valence edge of Si, where that layer comes nearest to the defect. A formation energy has the Fermi level there, and exchanges atoms with H₂ molecules. Atoms keep their numbers in the clean stack. The near atoms' places count from the defect's centre, with z across the layers. Each is at its periodic image nearest that, so a bond may cross the cell's edge. An IAO charge is an atom's charge in our DFT code's intrinsic atomic orbitals. A distortion includes any shift of whole layers against each other, which so small a cell can exaggerate.", "band_edges_eV": {"HSE06": {"Si": {"valence": 0.0, "conduction": 1.13}, "amorphous SiO₂": {"valence": -3.53, "conduction": 3.94}, "amorphous Hf₀.₅Zr₀.₅O₂": {"valence": -3.1, "conduction": 2.2}}, "HISS": {"Si": {"valence": 0.0, "conduction": 1.41}, "amorphous SiO₂": {"valence": -4.04, "conduction": 4.5}, "amorphous Hf₀.₅Zr₀.₅O₂": {"valence": -3.53, "conduction": 2.57}}, "TASK": {"Si": {"valence": 0.0, "conduction": 1.0}, "amorphous SiO₂": {"valence": -3.28, "conduction": 5.22}, "amorphous Hf₀.₅Zr₀.₅O₂": {"valence": -2.84, "conduction": 2.16}}, "r²SCAN": {"Si": {"valence": 0.0, "conduction": 0.76}, "amorphous SiO₂": {"valence": -2.93, "conduction": 3.43}, "amorphous Hf₀.₅Zr₀.₅O₂": {"valence": -2.63, "conduction": 1.59}}, "G₀W₀ from HSE06, in the bulk crystal, on HSE06's scale, with no like correction to the defect's levels": {"known_error": "G₀W₀'s edges aren't shown to be better than the hybrids'. It has no vertex terms or vibrations, its gap of Si is 1.41 eV, or 26% over the 1.12 measured at room temperature, and a start from r²SCAN made seven crystals' gaps 6 to 15% narrower.", "Si": {"valence": -0.55, "conduction": 0.86}}}, "lowest held charges as the Fermi level rises through the gap of Si": {"HSE06": ["+1", "−1"], "HISS": ["+1", "−1"], "TASK": ["+1", "−1"], "r²SCAN": ["+1", "−1"]}, "charge_transition_levels": [{"charges": "+1/0", "eV": {"HSE06": 2.59, "HISS": 2.82, "TASK": 2.51, "r²SCAN": 2.21}, "against Si": {"over the conduction edge": ["HSE06", "HISS", "TASK", "r²SCAN"]}, "in_HSE06": {"both_charges_can_be_the_lowest": false, "mass_weighted_distortion_angstrom_root_u": 10.7, "note": "The two charges differ in their bonds, so the distortion and any relaxation energy include that rebonding, which may have a barrier.", "from the edges of Si, eV": {"over_valence": 2.59, "under_conduction": -1.47}, "from the edges of amorphous SiO₂, eV": {"over_valence": 6.12, "under_conduction": 1.35}, "from the edges of amorphous Hf₀.₅Zr₀.₅O₂, eV": {"over_valence": 5.7, "under_conduction": -0.39}, "eV in a cell of twice the area": 2.68}}, {"charges": "+1/−1", "eV": {"HSE06": 0.57, "HISS": 0.73, "TASK": 0.15, "r²SCAN": 0.26}, "against Si": {"in the gap": ["HSE06", "HISS", "TASK", "r²SCAN"]}, "in_HSE06": {"both_charges_can_be_the_lowest": true, "mass_weighted_distortion_angstrom_root_u": 10.7, "note": "The two charges differ in their bonds, so the distortion and any relaxation energy include that rebonding, which may have a barrier.", "from the edges of Si, eV": {"over_valence": 0.57, "under_conduction": 0.56}, "from the edges of amorphous SiO₂, eV": {"over_valence": 4.1, "under_conduction": 3.37}, "from the edges of amorphous Hf₀.₅Zr₀.₅O₂, eV": {"over_valence": 3.67, "under_conduction": 1.63}, "eV in a cell of twice the area": 0.57}}, {"charges": "0/−1", "eV": {"HSE06": -1.45, "HISS": -1.37, "TASK": -2.2, "r²SCAN": -1.7}, "against Si": {"under the valence edge": ["HSE06", "HISS", "TASK", "r²SCAN"]}, "in_HSE06": {"both_charges_can_be_the_lowest": false, "mass_weighted_distortion_angstrom_root_u": 15.6, "note": "The two charges differ in their bonds, so the distortion and any relaxation energy include that rebonding, which may have a barrier.", "from the edges of Si, eV": {"over_valence": -1.45, "under_conduction": 2.58}, "from the edges of amorphous SiO₂, eV": {"over_valence": 2.08, "under_conduction": 5.4}, "from the edges of amorphous Hf₀.₅Zr₀.₅O₂, eV": {"over_valence": 1.65, "under_conduction": 3.66}, "eV in a cell of twice the area": -1.54}}], "U = E(q+1) + E(q−1) − 2E(q), in eV, by q": {"0": {"HSE06": -4.04, "HISS": -4.19, "TASK": -4.71, "r²SCAN": -3.91}}, "charge_states": [{"charge": "+1", "formation_energy_eV": {"HSE06": -0.45, "HISS": -0.65, "r²SCAN": -0.12}, "in_HSE06": {"net_spin_moment_mu_B": 0, "atoms": [{"atom": "H290", "bonds_angstrom": {"O264": 0.961}, "iao_charge": 0.44}], "new_bonds_angstrom": {"O264–H290": 0.96}, "largest_move_of_a_host_atom_angstrom": {"within 5 Å": 0.17, "beyond": 0.08}, "included_correction_for_periodic_images_eV": -0.09, "near_atoms_angstrom": {"H290": [0.14, 0.2, -0.05], "O264": [0.55, 0.28, 0.81], "O163": [-1.44, 1.51, 0.29], "Si135": [2.09, -0.18, 1.05], "O143": [2.23, -1.6, 0.34], "Si269": [-2.73, 0.69, -0.09], "Zr216": [-0.43, 2.01, 1.95], "O249": [-2.63, -0.72, 0.77], "O221": [-1.2, -2.52, -1.09], "O183": [-0.65, -2.53, 1.84], "O173": [3.09, 0.91, 0.46], "O205": [-0.7, 0.93, -3.07], "O242": [-2.91, 0.46, -1.68], "O284": [-0.46, 0.5, 3.34], "O200": [2.29, -0.09, 2.7], "O256": [1.48, 2.6, 1.97], "Zr260": [-2.23, -2.85, 0.49]}}, "change of HSE06's formation energy in a cell of twice the area, eV": 0.01, "higher_forms_without_the_electronic_search": {"r²SCAN": [{"eV_higher": 0.18, "net_spin_moment_mu_B": 0, "new_bonds_angstrom": {"O163–H290": 0.99}}, {"eV_higher": 0.24, "net_spin_moment_mu_B": 0, "new_bonds_angstrom": {"O183–H290": 0.99}}, {"eV_higher": 0.54, "net_spin_moment_mu_B": 0, "new_bonds_angstrom": {"O221–H290": 0.97}}, {"eV_higher": 1.1, "net_spin_moment_mu_B": 0, "new_bonds_angstrom": {"O143–H290": 0.98}, "broken_bonds_angstrom": {"O173–Zr208": 2.83}}]}}, {"charge": "0", "formation_energy_eV": {"HSE06": 2.14, "HISS": 2.18, "r²SCAN": 2.09}, "in_HSE06": {"net_spin_moment_mu_B": 1, "atoms": [{"atom": "H290", "bonds_angstrom": {"O264": 0.995}, "iao_charge": 0.34}, {"atom": "Si269", "bonds_angstrom": {"O163": 1.59, "O242": 1.634, "O249": 1.656}, "bond_angles_degrees": [100.8, 117.5, 118.4], "iao_charge": 1.35, "iao_charge_in_the_clean_stack": 1.76}, {"atom": "O158", "bonds_angstrom": {"Zr144": 2.05, "Zr245": 2.086, "Zr260": 2.203}, "bond_angles_degrees": [102.1, 126.6, 131.1], "iao_charge": -0.81, "iao_charge_in_the_clean_stack": -0.83}, {"atom": "Zr230", "bonds_angstrom": {"O265": 1.987, "O277": 2.044, "O252": 2.083, "O130": 2.099, "O139": 2.186, "O249": 2.207}, "iao_charge": 1.61, "iao_charge_in_the_clean_stack": 1.57}, {"atom": "O252", "bonds_angstrom": {"Hf140": 1.905, "Zr230": 2.083, "Hf182": 2.783}, "bond_angles_degrees": [94.2, 104.8, 139.7], "iao_charge": -0.75, "iao_charge_in_the_clean_stack": -0.85}], "new_bonds_angstrom": {"Hf182–O252": 2.78, "Hf239–O286": 2.27, "O264–H290": 0.99}, "broken_bonds_angstrom": {"O158–Zr230": 3.13, "O252–Si269": 3.44}, "largest_move_of_a_host_atom_angstrom": {"within 5 Å": 0.83, "beyond": 1.01}, "hirshfeld_spins": {"Si269": 0.47, "H290": 0.1, "O242": 0.08, "O264": 0.07}, "hyperfine_couplings_MHz": [{"atom": "Si269", "isotope": "Si-29", "isotropic": -783.6, "principal_values": [-888.1, -731.8, -731.0]}, {"atom": "O264", "isotope": "O-17", "isotropic": -82.7, "principal_values": [-104.4, -72.0, -71.6]}, {"atom": "O249", "isotope": "O-17", "isotropic": -50.0, "principal_values": [-66.1, -42.3, -41.6]}, {"atom": "O242", "isotope": "O-17", "isotropic": -37.3, "principal_values": [-64.5, -24.2, -23.2]}], "localised_orbitals": [{"eV": -0.9, "spin": "up", "filling": 1.0, "share_on_the_near_atoms": 0.9, "largest_shares": {"Si269": 0.32, "H290": 0.2, "O163": 0.09, "O242": 0.08}}], "included_correction_for_periodic_images_eV": 0.0, "near_atoms_angstrom": {"H290": [0.0, 0.0, 0.0], "O264": [0.54, 0.5, 0.67], "Si269": [-2.06, 0.23, -0.31], "Si135": [1.99, -0.11, 1.1], "O163": [-1.83, 1.56, 0.54], "O143": [2.1, -1.53, 0.36], "Zr216": [-0.52, 2.03, 1.97], "O249": [-2.75, -0.75, 0.84], "O221": [-1.27, -2.51, -1.05], "O183": [-0.6, -2.47, 1.8], "O173": [3.11, 0.94, 0.68], "O242": [-2.8, 0.37, -1.75], "O205": [-0.64, 0.88, -3.18], "O284": [-0.54, 0.46, 3.32], "O200": [2.11, -0.07, 2.74], "O256": [1.38, 2.65, 2.01], "Zr260": [-2.34, -2.87, 0.56], "Zr245": [-1.58, -1.39, 3.46], "O265": [-3.24, 0.07, 3.58], "O158": [-2.92, -2.8, 2.69], "Zr230": [-4.5, -0.17, 2.06], "O252": [-4.65, 1.78, 1.35], "Hf140": [4.88, 1.72, 0.02], "O139": [5.43, -0.37, 0.1], "O277": [4.63, 0.33, 2.97], "O130": [-5.28, -2.05, 2.59], "Zr144": [-4.43, -3.74, 3.7], "Hf182": [-5.37, 4.32, 2.25]}}, "change of HSE06's formation energy in a cell of twice the area, eV": 0.1}, {"charge": "−1", "formation_energy_eV": {"HSE06": 0.69, "HISS": 0.81, "r²SCAN": 0.39}, "in_HSE06": {"net_spin_moment_mu_B": 0, "atoms": [{"atom": "H290", "bonds_angstrom": {"Hf140": 1.82}, "iao_charge": -0.28}, {"atom": "Hf140", "bonds_angstrom": {"H290": 1.82, "O201": 1.965, "O173": 2.019, "O252": 2.075, "O139": 2.154}, "iao_charge": 1.53, "iao_charge_in_the_clean_stack": 1.69}, {"atom": "O286", "bonds_angstrom": {"Zr208": 2.053, "Hf182": 2.054, "Hf239": 2.159}, "bond_angles_degrees": [99.4, 104.7, 106.4], "iao_charge": -0.75, "iao_charge_in_the_clean_stack": -0.75}], "new_bonds_angstrom": {"Hf140–H290": 1.82, "Hf239–O286": 2.16}, "broken_bonds_angstrom": {"Hf140–O286": 2.95}, "largest_move_of_a_host_atom_angstrom": {"within 5 Å": 0.64, "beyond": 0.3}, "localised_orbitals": [{"eV": -2.35, "spin": "both", "filling": 1.0, "share_on_the_near_atoms": 0.64, "largest_shares": {"H290": 0.47, "Hf140": 0.09}}], "included_correction_for_periodic_images_eV": -0.08, "near_atoms_angstrom": {"O264": [0.55, 0.46, 0.81], "Si135": [2.0, -0.07, 1.1], "O163": [-1.64, 1.62, 0.29], "Zr216": [-0.4, 1.93, 1.82], "O143": [2.28, -1.48, 0.39], "O249": [-2.65, -0.73, 0.73], "Si269": [-2.79, 0.66, -0.14], "O221": [-1.28, -2.58, -1.13], "O183": [-0.67, -2.49, 1.87], "O205": [-0.7, 0.9, -3.14], "O173": [3.16, 1.02, 0.69], "O242": [-2.92, 0.42, -1.75], "O284": [-0.5, 0.52, 3.36], "O200": [2.27, -0.07, 2.76], "Zr260": [-2.23, -2.84, 0.54], "O256": [1.45, 2.7, 2.08], "O252": [-4.21, 1.17, 0.54], "Zr208": [3.4, 1.96, 2.8], "H290": [4.42, 0.59, -2.06], "Hf140": [4.83, 1.24, -0.41], "Hf239": [2.14, 4.61, 1.49], "O139": [5.24, -0.78, 0.19], "O286": [3.91, 3.38, 1.41], "O201": [-5.4, 2.91, -1.22], "Hf182": [5.38, 4.53, 2.27]}}, "change of HSE06's formation energy in a cell of twice the area, eV": 0.01, "higher_forms_without_the_electronic_search": {"r²SCAN": [{"eV_higher": 0.31, "net_spin_moment_mu_B": 0, "new_bonds_angstrom": {"Si269–H290": 1.45}, "broken_bonds_angstrom": {"O158–Zr230": 3.04, "O252–Si269": 3.49}}, {"eV_higher": 0.83, "net_spin_moment_mu_B": 0, "new_bonds_angstrom": {"O190–Zr230": 2.6, "Hf253–H290": 1.93, "Zr260–H290": 2.02, "Hf285–H290": 2.22}, "broken_bonds_angstrom": {"Hf253–O259": 3.31}}, {"eV_higher": 1.2, "net_spin_moment_mu_B": 0, "new_bonds_angstrom": {"Zr216–H290": 2.01, "Zr245–H290": 1.99}}, {"eV_higher": 1.55, "net_spin_moment_mu_B": 0, "new_bonds_angstrom": {"Si135–H290": 1.61, "Hf285–H290": 2.05}}]}}], "agreement_of_the_functionals": {"formation_energies_of_one_sign": "3 of 3"}, "run_times": ["r²SCAN relaxation in our DFT code, 26 runs (289 to 290 atoms): 136 to 2,357 s each on 16 vCPUs (AMD EPYC, AMD EPYC 9755, Intel Xeon, Intel Xeon 6975P-C).", "search of the defect's forms with the learned potential PET-MAD, 2 runs (290 atoms): 681 to 763 s each on 16 vCPUs (AMD EPYC).", "r²SCAN single point with a search for lower states in our DFT code, 4 runs (289 to 290 atoms): 189 to 351 s each on 32 vCPUs (AMD EPYC).", "r²SCAN rough single points on the proposed forms in our DFT code, 7 runs (290 atoms): 42 to 499 s each on 16 vCPUs (AMD EPYC, Intel Xeon).", "r²SCAN relaxation in our DFT code, 3 runs (289 to 290 atoms): 18 to 27 s each on one H100.", "relaxations with a learned potential, and not DFT, 6 runs (290 atoms): 9 to 21 s each on one shared H100.", "HSE06 relaxation in our DFT code, 4 runs (289 to 290 atoms): 484 to 830 s each on 32 vCPUs (AMD EPYC).", "HSE06 single point with a search for lower states in our DFT code, 4 runs (289 to 290 atoms): 1,316 to 8,251 s each on 32 vCPUs (AMD EPYC, Intel Xeon).", "HISS single point with a search for lower states in our DFT code, 3 runs (290 atoms): 87 to 110 s each on one H100.", "HISS single point with a search for lower states in our DFT code (289 atoms): 1,552 s on 32 vCPUs (AMD EPYC).", "TASK single point with a search for lower states in our DFT code, 3 runs (290 atoms): 19 to 24 s each on one H100.", "TASK single point with a search for lower states in our DFT code (289 atoms): 173 s on 32 vCPUs (AMD EPYC).", "HSE06 relaxation in our DFT code (578 atoms): 70 s on one H200.", "HSE06 relaxation in our DFT code, 3 runs (579 atoms): 69 to 158 s each on one H100."]}